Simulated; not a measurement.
{"formula": "SrNi2Ir", "space_group": "Pmmn", "property": "plasma frequency and Fermi velocity", "method": {"name": "r²SCAN", "program": "The DFT code and BoltzTraP2 26.3.1", "known_error": "In our tests on 28 metals, its plasma frequencies missed the measured ones by 13% in the median and were mostly too high, most of all in the magnets Fe and FeSn, at 1.7 and 2.6 times the measured."}, "notes": ["BoltzTraP2 interpolated the bands from 555 irreducible k-points. The sums over the Fermi surface are at 300 K, without spin–orbit coupling. The plasma frequency is Drude's, unscreened. All electrons are taken to have one mean free path λ, which isn't calculated. Correlations that make electrons heavier are left out."], "caution": "The crystal's structure or ground state is in some doubt; see the notes after the results.", "values": {"plasma_frequency_eV": 2.5, "rms_fermi_velocity_1e5_m_per_s": 2.89, "resistivity_times_mean_free_path_1e-16_ohm_m2": 23.5, "lowest_plasma_frequency_eV": 0.66, "highest_plasma_frequency_eV": 3.35, "resistivity_times_mean_free_path_along_best_axis_1e-16_ohm_m2": 12.9, "resistivity_times_mean_free_path_along_worst_axis_1e-16_ohm_m2": 301}, "structure": {"origin_choice": 2, "cell": {"a": 4.155, "b": 6.888, "c": 5.447}, "sites": [["Sr", "2a", 0.25, 0.25, 0.096], ["Ni", "4e", 0.25, 0.0681, 0.5821], ["Ir", "2b", 0.25, 0.75, 0.4113]], "relaxed_in": "r²SCAN", "starting_structure": "a calculated one from the Alexandria database"}, "ground_state": {"method": "r²SCAN", "program": "dft", "energy_above_hull_meV_per_atom": 44, "magnetic_order": "none"}, "notes_on_the_results": {"notes": ["The plasma frequency is 3.35 eV along a, 2.67 along b and 0.66 along c, with a root mean square of 2.50. On their own k-mesh, these sums have 0.56 states per eV and atom at the Fermi level.", "The resistivity times λ is 12.9 × 10⁻¹⁶ Ω m² along a, 21.5 along b and 301 along c, with a harmonic mean of 23.5.", "The remaining notes are on the crystal's structure and ground state.", "Another structure of this formula, one from Alexandria in space group R-3m, lies 21 meV per atom below the crystal."]}, "run_times": {"this_property": ["r²SCAN single point with band energies (8 atoms, 280 k-points, bands at 96 k-points): 22 s on 4 vCPUs (AMD EPYC).", "r²SCAN single point with band energies, 4 runs (8 atoms, 280 k-points): from 6 s (bands at 230 k-points) to 14 s (bands at 555 k-points) on 16 vCPUs (AMD EPYC), summing to 44 s.", "BoltzTraP2, band interpolation and Boltzmann transport, 3 runs (8 atoms, 6 bands): from 3 s (96 irreducible k-points) to 4 s (555 irreducible k-points) on 4 vCPUs (AMD EPYC), summing to 10 s.", "Together these used 14 vCPU-minutes."]}}